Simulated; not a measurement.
{"formula": "Ca3Rh4Ge4", "space_group": "Immm", "property": "electric field gradients and quadrupole couplings", "method": {"name": "r²SCAN", "program": "dft", "known_error": "In our tests on 74 crystals, 83 quadrupole couplings of various elements lay typically 10% from the measured ones, and within 25% four times in five, though small ones can be far off."}, "notes": ["The gradients are for atoms at rest. Vzz is the tensor's principal value of largest size. A coupling is the size of eQVzz/h, for the isotope's tabulated quadrupole moment Q (Stone, IAEA, INDC(NDS)-0833, 2021). A site's number counts its element's sites in the structure's order."], "values": {"sites": {"Ca1": {"Vzz_1e21_V_per_m2": 1.31, "asymmetry": 0.17, "Vzz_axis": "along a", "isotope": "43Ca", "quadrupole_coupling_size_MHz": 1.29, "highest_NQR_line_MHz": 0.275}, "Ca2": {"Vzz_1e21_V_per_m2": -0.66, "asymmetry": 0.42, "Vzz_axis": "along b", "isotope": "43Ca", "quadrupole_coupling_size_MHz": 0.646, "highest_NQR_line_MHz": 0.136}, "Rh1": {"Vzz_1e21_V_per_m2": 5.07, "asymmetry": 0.21}, "Rh2": {"Vzz_1e21_V_per_m2": -7.29, "asymmetry": 0.29}, "Ge1": {"Vzz_1e21_V_per_m2": -7.85, "asymmetry": 0.46, "isotope": "73Ge", "quadrupole_coupling_size_MHz": 37.2, "highest_NQR_line_MHz": 6.09}, "Ge2": {"Vzz_1e21_V_per_m2": -6.17, "asymmetry": 0.05, "isotope": "73Ge", "quadrupole_coupling_size_MHz": 29.3, "highest_NQR_line_MHz": 4.87}}}, "structure": {"cell": {"a": 4.075, "b": 4.215, "c": 24.969}, "sites": [["Ca", "2a", 0, 0, 0], ["Ca", "4j", 0.5, 0, 0.1452], ["Rh", "4i", 0, 0, 0.2489], ["Rh", "4j", 0.5, 0, 0.4002], ["Ge", "4i", 0, 0, 0.4501], ["Ge", "4j", 0.5, 0, 0.3022]], "relaxed_in": "r²SCAN", "starting_structure": "a calculated one from the Alexandria database"}, "ground_state": {"method": "r²SCAN", "program": "dft", "energy_above_hull_meV_per_atom": 54, "magnetic_order": "none"}, "notes_on_the_results": {"notes": ["At Rh1, Rh2, Ge1 and Ge2, a coarser mesh of k-points may change the gradient by up to a quarter, or by 0.04 × 10²¹ V/m² where it is small.", "The remaining notes are on the crystal's structure and ground state.", "Another structure of this formula, one built by analogy with a form of Ca₃Ir₄Ge₄, in space group I-43m, lies 35 meV per atom below the crystal."]}, "run_times": {"this_property": ["r²SCAN single point with electric field gradients (11 atoms, 960 k-points): 24 s on 16 vCPUs (Intel Xeon).", "r²SCAN single point with electric field gradients (11 atoms, 392 k-points): 56 s on 4 vCPUs (Intel Xeon).", "Together these used 10 vCPU-minutes."]}}